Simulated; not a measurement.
{"title": "Sc in place of Ga, by its depth in GaN(000-1)-2×2 with Ga adatoms", "sort": "surface segregation", "process": "epitaxy on GaN from the vapour, or its doping, pretreatment or contamination", "equation": "Sc (deep) + Ga (shallow) → Sc (shallow) + Ga (deep)", "surface": "GaN(000-1)-2×2 with Ga adatoms: the face that ends in N, with one adatom over a hollow and one rest atom in each 2×2 unit. It is clean.", "series": [{"series": "surface segregation, as the dopant changes (its sublattice: cation sites; crystal: GaN; face: (000-1)-2×2 with metal adatoms; cover: none)", "what_changes": "the dopant", "here": "Sc"}, {"series": "surface segregation, as the face changes (dopant: Sc; its sublattice: cation sites; crystal: GaN; cover: none)", "what_changes": "the face", "here": "(000-1)-2×2 with metal adatoms"}, {"series": "surface segregation, as the crystal changes (dopant: Sc; its sublattice: cation sites; face: (000-1)-2×2 with metal adatoms; cover: none)", "what_changes": "the crystal", "here": "GaN"}], "method": {"slab": "The slab has 10 atomic layers, and was built at the bulk's r²SCAN+rVV10 lattice constants. Its lowest two layers are held, as is the underside's ending of H on three dangling bonds in four and NH₃ on the fourth. The top's reconstruction and cover were chosen, and weren't tested against others. The dopant was relaxed from the lattice's sites. No other form, such as an interstitial, was searched for. For this record DFT relaxed all but the 45 held atoms of the slab's 144 (Ga₆₂ScN₆₃H₁₈), in a periodic cell of 11.01 by 11.01 Å at 120° (1.05 nm²) that is 27.5 Å high.", "dft": "Plane-wave PAW DFT in our DFT code, with a cutoff of 510 eV (around which the plane waves fade out), a 2×2 mesh of k-points shifted from Γ by 0.5 and 0.5 of a step, Gaussian smearing of 0.02 eV and a dipole correction. Structures were converged on r²SCAN+rVV10's own forces, to 0.03 eV/Å unless a doubt says otherwise, by our optimiser, in which a learned potential only chooses the next point. Each energy is then a single point with a search for lower electronic states, magnetic ones included. The values in HSE06-D3(BJ), rev-vdW-DF2, RPBE and ωB97M-V are such single points on r²SCAN+rVV10's structures, and not those methods' own minima or saddles. RPBE has no dispersion term, so can put a state that dispersion binds, as it does a large adsorbed molecule, far too high.", "search": "Each slab was relaxed by DFT from the built lattice, with no search for rebuilt forms, so a lower form may exist."}, "known_errors": ["This sort of step missed our check against measurements. Against 6 measured segregation enthalpies on Si(001) and Ge(001), r²SCAN+rVV10 was off by 0.29 eV on average (53% of their mean size), and too low in 4. On the same structures the error was 0.30 eV (53%) in HSE06-D3(BJ), 0.26 eV (47%) in rev-vdW-DF2, 0.28 eV (51%) in RPBE. Of 9 differences over 0.3 eV between those cases, r²SCAN+rVV10 had the right sign in 8, and was off by 0.39 eV (72%) on average. The references are all one laboratory's, from growth that may not have reached equilibrium, and no compound was checked.", "On our structures, mostly of non-metals, VASP's single points repeated 133 of r²SCAN+rVV10's barriers to 0.008 eV on average (1% of their mean size), and 159 reaction energies to 0.012 eV (1%). A finer k-mesh moved such values by under 0.01 eV on average (under 1%), and by 0.17 eV at most.", "Segregation energies can depend more on the k-mesh than that average, where the dopant gives a carrier. A dopant can also give its carrier to the surface's own states, and its energy then needn't have levelled off by the deep reference's layer.", "Energies are electronic ones, extrapolated to no smearing, with no zero-point, thermal or entropy terms and no spin–orbit coupling. They hold for this slab and coverage, and the slab's size wasn't varied for this case."], "values": [{"quantity": "segregation energy to an adatom's place", "definition": "The neutral slab's energy with the Sc atom there, less that with it in the sixth atomic layer, so it's negative where the shallower site is favoured. There is one Sc atom to 105 Å² of the face, so neither state is the dilute bulk's. Where a layer has several such sites, the lowest counts.", "eV": {"r²SCAN+rVV10": -1.67, "HSE06-D3(BJ)": -1.57, "rev-vdW-DF2": -1.55, "RPBE": -1.57, "ωB97M-V": -1.78}, "agreement": "The slab's 4 methods with dispersion agree on the sign, and span 0.23 eV, or 14% of r²SCAN+rVV10's value. RPBE, without dispersion, has the same sign as r²SCAN+rVV10."}, {"quantity": "segregation energy to the second atomic layer", "definition": "As for the value before, at this site.", "eV": {"r²SCAN+rVV10": -1.34, "HSE06-D3(BJ)": -1.33, "rev-vdW-DF2": -1.2, "RPBE": -1.21, "ωB97M-V": -1.5}, "agreement": "The slab's 4 methods with dispersion agree on the sign, and span 0.30 eV, or 22% of r²SCAN+rVV10's value. RPBE, without dispersion, has the same sign as r²SCAN+rVV10."}, {"quantity": "segregation energy to the fourth atomic layer", "definition": "As for the value before, at this site.", "eV": {"r²SCAN+rVV10": -0.05, "HSE06-D3(BJ)": -0.04, "rev-vdW-DF2": -0.05, "RPBE": -0.06, "ωB97M-V": -0.06}, "agreement": "The slab's 4 methods with dispersion agree on the sign, and span 0.02 eV. RPBE, without dispersion, has the same sign as r²SCAN+rVV10."}], "states": {"about": "All of these are r²SCAN+rVV10's, unless a key names another method. An atom's number is its place in the cell, and a bonded neighbour is any atom within about 1.3 times the sum of the covalent radii, which at a saddle can be a mere contact. A slab's gap and edges are those of the whole thin slab at its k-points, surface states and underside included, so they aren't the material's own. Those points omit Γ, so they can overstate even the slab's gap, and serve only to compare states. The dipole is the whole cell's, and is positive where its positive end is on top.", "each": [{"state": "Sc in an adatom's place", "formula": "Ga₆₂ScN₆₃H₁₈", "forms_relaxed_by_dft": 1, "bonded_neighbours_Å": {"Sc143": "N10 2.04, N5 2.04, N8 2.04"}, "bader_charges_e": {"Sc143": 1.83}, "gap_eV": {"r²SCAN+rVV10": 1.21, "HSE06-D3(BJ)": 1.83}, "band_edges_from_the_vacuum_eV": {"r²SCAN+rVV10": {"highest_filled": -4.29, "lowest_empty": -3.08}, "HSE06-D3(BJ)": {"highest_filled": -4.47, "lowest_empty": -2.64}}, "dipole_e_Å": 0.25, "positions_Å": "N5 1.88 3.26 19.37; N8 4.49 4.77 19.37; N10 1.88 6.27 19.37; Sc143 2.75 4.77 20.43"}, {"state": "Sc in the second atomic layer", "formula": "Ga₆₂ScN₆₃H₁₈", "forms_relaxed_by_dft": 2, "bonded_neighbours_Å": {"Sc15": "N5 2.10, N3 2.10, N1 2.10, N27 2.20"}, "bader_charges_e": {"Sc15": 1.97}, "gap_eV": {"r²SCAN+rVV10": 1.27, "HSE06-D3(BJ)": 1.9}, "band_edges_from_the_vacuum_eV": {"r²SCAN+rVV10": {"highest_filled": -4.9, "lowest_empty": -3.62}, "HSE06-D3(BJ)": {"highest_filled": -5.05, "lowest_empty": -3.14}}, "dipole_e_Å": -0.1, "positions_Å": "N1 1.95 -0.20 19.43; N3 -1.14 1.59 19.43; N5 1.95 3.37 19.43; Sc15 0.92 1.59 19.04; N27 0.92 1.59 16.84"}, {"state": "Sc in the fourth atomic layer", "formula": "Ga₆₂ScN₆₃H₁₈", "forms_relaxed_by_dft": 2, "bonded_neighbours_Å": {"Sc41": "N31 2.04, N30 2.04, N53 2.08, N27 2.09"}, "bader_charges_e": {"Sc41": 1.9}, "gap_eV": {"r²SCAN+rVV10": 1.23, "HSE06-D3(BJ)": 1.86}, "band_edges_from_the_vacuum_eV": {"r²SCAN+rVV10": {"highest_filled": -5.0, "lowest_empty": -3.77}, "HSE06-D3(BJ)": {"highest_filled": -5.15, "lowest_empty": -3.29}}, "dipole_e_Å": -0.17, "positions_Å": "N27 0.85 1.47 16.94; N30 3.78 3.17 16.65; N31 0.86 4.86 16.65; Sc41 1.81 3.13 16.12; N53 1.83 3.17 14.05"}, {"state": "Sc in the sixth atomic layer", "formula": "Ga₆₂ScN₆₃H₁₈", "forms_relaxed_by_dft": 2, "bonded_neighbours_Å": {"Sc66": "N52 2.05, N53 2.06, N56 2.06, N78 2.07"}, "bader_charges_e": {"Sc66": 1.9}, "gap_eV": {"r²SCAN+rVV10": 1.22, "HSE06-D3(BJ)": 1.85}, "band_edges_from_the_vacuum_eV": {"r²SCAN+rVV10": {"highest_filled": -4.99, "lowest_empty": -3.78}, "HSE06-D3(BJ)": {"highest_filled": -5.14, "lowest_empty": -3.3}}, "dipole_e_Å": -0.15, "positions_Å": "N52 4.64 1.49 14.10; N53 1.70 3.16 14.16; N56 4.67 4.88 14.16; Sc66 3.66 3.19 13.52; N78 3.67 3.18 11.46"}]}, "run_times": ["r²SCAN+rVV10 relaxation in our DFT code, with the learned potential PET-MAD choosing the steps, 7 runs (144 atoms): 118 to 192 s each on 16 vCPUs (AMD EPYC, Intel Xeon).", "r²SCAN+rVV10 single point in our DFT code, with a search for lower electronic states, 7 runs (144 atoms): 246 to 727 s each on 16 vCPUs (AMD EPYC, Intel Xeon).", "rev-vdW-DF2 single point in our DFT code, with a search for lower electronic states, 4 runs (144 atoms): 187 to 479 s each on 16 vCPUs (AMD EPYC, AMD EPYC 9755, Intel Xeon).", "RPBE single point in our DFT code, with a search for lower electronic states, 4 runs (144 atoms): 102 to 309 s each on 16 vCPUs (AMD EPYC, AMD EPYC 9755, Intel Xeon).", "HSE06-D3(BJ) single point in our DFT code, with a search for lower electronic states, 4 runs (144 atoms): 835 to 1,619 s each on 16 vCPUs (AMD EPYC, Intel Xeon).", "ωB97M-V single point in our DFT code, with a search for lower electronic states, 4 runs (144 atoms): 3,313 to 8,043 s each on 16 vCPUs (AMD EPYC, Intel Xeon, Intel Xeon Platinum 8488C)."]}